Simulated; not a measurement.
{"formula": "ScFeNiGe2", "space_group": "I-4m2", "property": "relaxed structure and formation energy", "method": {"name": "r²SCAN", "program": "dft", "known_error": "On magnetic metals in our tests, it missed measured formation enthalpies by 0.08 eV per atom and volumes by 2% on average. Its competing phases and elements may have used any of our builds. Put on one zero, their energies agreed within 0.13 meV per atom in nine of ten, but about one magnetic run in fifty ended in another state."}, "notes": ["A learned potential took the relaxation's first steps, and DFT finished it. No distortion of lower symmetry was looked for, except any that an order of spins or orbitals brings, so the crystal may be unstable against one.", "The hull is built from a list of measured and predicted phases of these elements, in the same method. Most of those were relaxed by a learned potential and then loosely by DFT, which in a few left the potential's cell as it was.", "In our tests the cohesive energies of 22 transition metals missed by 0.4 eV per atom on average, and a compound carries its elements' errors in proportion.", "The states at the Fermi level are averaged over about 0.1 eV.", "Our list of phases has no other structure of this formula, so none was compared.", "r²SCAN puts the magnetic metals Cr, Fe and Co too low in energy beside many of their compounds, so one that has been made can seem unstable, most of all where that element is among its competing phases. In our tests, the formation energies of CoSb, Co₂P, Zr₂Co, HfCo₂, FeGe, FeSi and Cr₃Si lay about 0.1 to 0.2 eV per atom above measured ones, but those of Pt's alloys with Cr or Fe (CrPt₃, FePt, FePt₃ and Fe₃Pt) lay about as far below.", "r²SCAN can give a metal moments that are too large, or that the real one lacks, and can choose the wrong order."], "caution": "Some of these results are doubtful; see the notes after them.", "values": {"formation_energy_eV_per_atom": -0.448, "energy_above_hull_meV_per_atom": 93, "cohesive_energy_eV_per_atom": 4.67, "band_gap_eV": 0.0, "states_at_fermi_level_per_eV_per_atom": 0.48, "unenhanced_sommerfeld_coefficient_mJ_per_K2_per_mol_of_atoms": 1.13, "density_g_per_cm3": 6.62, "volume_Å3_per_atom": 15.28, "magnetic_order": "antiferromagnetic", "kind_of_order_is_decided_in_this_method": true, "net_moment_μB_per_formula_unit": 0.0, "dimensions_of_bonding": 3, "is_polar": false, "nearest_neighbours_Å": {"Fe–Ge": 2.36, "Ni–Ge": 2.36, "Sc–Ge": 2.99}, "neighbours": {"Sc": "8 Ge at 2.99 Å, 4 Fe at 3.20 Å and 4 Ni at 3.20 Å", "Fe": "4 Ge at 2.36 Å, 4 Ni at 2.74 Å and 4 Sc at 3.20 Å [distorted cuboctahedron]", "Ni": "4 Ge at 2.36 Å, 4 Fe at 2.74 Å and 4 Sc at 3.20 Å [distorted cuboctahedron]", "Ge": "2 Fe at 2.36 Å, 2 Ni at 2.36 Å, 1 Ge at 2.42 Å and 4 Sc at 2.99 Å"}, "shortest_distances_of_other_pairs_Å": {"Sc–Sc": 3.87, "Fe–Fe": 3.87, "Ni–Ni": 3.87}, "lowest_mixture_of_other_formulas": [{"formula": "ScFe6Ge6", "space_group": "P6/mmm", "share_of_atoms": 0.433, "formation_energy_eV_per_atom": -0.21, "structure_is_from": "the Materials Project"}, {"formula": "Sc3Ni4Ge4", "space_group": "Immm", "share_of_atoms": 0.367, "formation_energy_eV_per_atom": -0.764, "structure_is_from": "the Materials Project"}, {"formula": "ScNiGe", "space_group": "Pnma", "share_of_atoms": 0.2, "formation_energy_eV_per_atom": -0.849, "structure_is_from": "the Materials Project"}], "energy_above_that_mixture_meV_per_atom": 93}, "structure": {"cell": {"a": 3.87, "c": 10.201}, "sites": [["Sc", "2a", 0, 0, 0], ["Fe", "2c", 0, 0.5, 0.25], ["Ni", "2d", 0, 0.5, 0.75], ["Ge", "4e", 0, 0, 0.3816]], "relaxed_in": "r²SCAN", "before_relaxation": {"source": "a calculated one from the Alexandria database", "space_group": "I-4m2", "cell": {"a": 3.854, "c": 10.162}, "sites": [["Sc", "2a", 0, 0, 0], ["Fe", "2c", 0, 0.5, 0.25], ["Ni", "2d", 0, 0.5, 0.75], ["Ge", "4e", 0, 0, 0.3782]]}}, "notes_on_the_results": {"notes": ["The formation energy is relative to hcp Sc (ferromagnetic in r²SCAN, unlike the real metal; the moments lower that metal by about 40 meV per Sc atom), ferromagnetic bcc Fe, ferromagnetic fcc Ni and diamond Ge.", "In its magnetic order, a distortion strains the crystal by up to 0.3%, which is averaged out in the structure that is given."]}, "run_times": {"relaxation_and_ground_state": ["The learned potential PET-OMat, first guess at the structure, which DFT may not use (5 atoms): 8 s on 4 vCPUs (Intel Xeon).", "r²SCAN single point, 8 runs: from 7 s (5 atoms, 400 k-points, light settings) to 32 s (10 atoms, 200 k-points, spin-polarised, light settings) on 4 vCPUs (Intel Xeon), summing to 2.3 min.", "r²SCAN single point, 2 runs (10 atoms, spin-polarised): 20 s (288 k-points, light settings) and 28 s (640 k-points) on 16 vCPUs (Intel Xeon).", "r²SCAN relaxation, 2 runs (5 atoms, 512 k-points): 29 s (6 steps) and 37 s (spin-polarised, 5 steps) on 4 vCPUs (Intel Xeon).", "r²SCAN relaxation (10 atoms, 256 k-points, spin-polarised, 6 steps): 16 s on 16 vCPUs (AMD EPYC).", "r²SCAN single point with band energies (10 atoms, 640 k-points, bands at 252 k-points, spin-polarised): 60 s on 16 vCPUs (Intel Xeon).", "Together these used 47 vCPU-minutes."]}}